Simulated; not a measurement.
{"formula": "Ca2Rh5B2Bi", "space_group": "P4/mbm", "property": "optical response and colour of a metal", "method": {"name": "r²SCAN", "program": "dft", "known_error": "In our tests on 21 metals, its reflectance near 633 nm missed the measured one by 4 percentage points in the median, but by 19 to 28 in copper, TiN and AuAl₂, and in an earlier test by 38 in VN."}, "notes": ["The spectrum is that of independent particles, without local fields or spin–orbit coupling. The free electrons' damping isn't calculated, but taken as 0.1 eV. The transitions between bands are smeared by 0.1 eV, and their lifetimes, which would smooth peaks and dips, are left out.", "A reflectance is a flat surface's at normal incidence, and the colour is that of its mirror reflection in daylight. They and ε are means over polarisations. The film is free-standing and has that mean ε, and the sunlight is AM1.5G. The sphere is far smaller than the wavelength, and a value for a range is a mean over photon energy.", "The lowest plasmon is taken as the first energy at which ε₁ rises through zero with an ε₂ under 2, or under 5 if that zero is sharp. The strongest peak of energy loss can lie far higher. Over 8 eV ε₁ often grazes zero, so the plasmon can be many eV wide, and another zero could have counted. Its energy hasn't been tested against measurement."], "structure": {"cell": {"a": 9.767, "c": 3.171}, "sites": [["Ca", "4g", 0.1763, 0.6763, 0], ["Rh", "2c", 0, 0.5, 0.5], ["Rh", "8j", 0.0707, 0.2319, 0.5], ["B", "4g", 0.3803, 0.8803, 0], ["Bi", "2a", 0, 0, 0]], "relaxed_in": "r²SCAN", "starting_structure": "a calculated one from the Alexandria database"}, "values": {"unscreened_plasma_energy_of_free_electrons_eV": 2.97, "least_unscreened_plasma_energy_over_polarisations_eV": 2.66, "polarisation_of_plasmon_and_onset": "along c", "lowest_plasmon_eV": 12.33, "interband_onset_eV": null, "reflectance_percent": {"450 nm": 43, "550 nm": 51, "633 nm": 53, "650 nm": 53}, "permittivity_at_633_nm": {"ε1": 0.95, "ε2": 20}, "interband_ε2": {"0.5 eV": 49, "0.75 eV": 48, "1 eV": 29, "1.25 eV": 20, "1.5 eV": 20, "2 eV": 19, "3 eV": 12, "5 eV": 9.2}, "colour_CIELAB": {"L*": 76, "a*": 1, "b*": 7, "C*": 7}, "sunlight_absorbed_by_an_opaque_piece_percent": 46, "daylight_through_a_10_nm_film_percent": 27, "width_of_hyperbolic_range_eV": 0.0, "absorption_of_a_small_sphere_in_water_um2_per_um3": {"400 to 700 nm": 17, "700 to 1350 nm": 5.8}, "mean_interband_ε2_from_800_to_2500_nm": 32}, "ground_state": {"method": "r²SCAN", "program": "dft", "energy_above_hull_meV_per_atom": 51, "magnetic_order": "none"}, "notes_on_the_results": {"notes": ["The free electrons' plasma energy is 2.97 eV (2.7 across c and 3.5 along c). The plasmon is given for light polarised along c, where the crystal conducts best. That polarisation's ε₁ first rises through zero at 0.58 eV, but with an ε₂ of 68 that is too damped to count as a plasmon. The lowest zero that is sharp, or has little loss, is the plasmon at 12.33 eV.", "For light polarised along c, the ε₂ of the transitions between bands is already over 1 at 0.3 eV, the lowest energy that is looked at, so no onset is given. A clear window, in which it stays under 1 just above the plasmon, is looked for only where the plasmon lies under 5 eV.", "At 633 nm, by axis, ε is 1.9 + 21i across c and −0.97 + 17i along c.", "The absorption of a small sphere of it in water has no strong, clear peak between 0.5 and 5 eV, but rises to 48 μm² per μm³ by 5 eV. The sphere's plasmon needs ε₁ near −3.5 and a small ε₂.", "From 0.80 eV to 2.11 eV, ε₁ is negative for one polarisation and positive for another, and that is the widest of several such stretches. But to count as hyperbolic it has to be larger in size than ε₂ in both, and no such range is 0.05 eV wide. Within that stretch it comes nearest at 1.36 eV, where ε is 5.0 + 19i across c and −5.1 + 18i along c."]}, "run_times": {"this_property": ["r²SCAN single point with independent-particle optics (20 atoms, 224 k-points, 112-point k-mesh for the optics, 290 bands, k·p interpolation between the k-points): 3.4 min on 4 vCPUs (Intel Xeon)."]}}